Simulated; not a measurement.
{"formula": "MgCd3S4", "space_group": "P-43m", "property": "point defect", "of": {"defect": "Cd on S's site"}, "method": {"name": "HSE06 supercell at one k-point, with the atoms held where r²SCAN+rVV10 left them after a search in PBEsol, and corrected for its size", "program": "VASP 6.6.1, with our DFT code for the band gap and the permittivities, and pydefect 0.10.1 for the correction", "known_error": "This sort of defect wasn't checked systematically, but donors' levels deeper than 0.1 eV were 0.3 eV from measured ones on average, and anion vacancies' 0.5 eV."}, "notes": ["Charges from +2 to −4 were calculated, in a supercell of 48 atoms whose images lie 10.0 Å apart. There, at one mean-value k-point, away from Γ, VASP relaxed 24 defect structures with PBEsol, and then, with r²SCAN+rVV10, the best at each charge that the defect held. A relaxation stops, often at its first step in the second functional, once it is predicted to gain under 4 meV more in the first or 8 meV in the second, and that gain is counted. One that runs out of steps may have up to 50 meV left. The size correction (after Kumagai and Oba) uses a static permittivity of 8.1.", "Only the nearest neighbours are listed, so longer bonds may be left out.", "The remaining notes are on the crystal's structure and ground state.", "The gap in r²SCAN+rVV10 is typically 20 to 30% too narrow, by our tests."], "caution": "Some of these results are doubtful; see the notes after them.", "values": {"host_band_gap_eV": 2.7, "stable_charges": [2, 1, 0], "transition_levels": [{"charges": "+2/+1", "above_valence_band_eV": 2.04, "below_conduction_band_eV": 0.66}, {"charges": "+1/0", "above_valence_band_eV": 2.07, "below_conduction_band_eV": 0.63}]}, "structure": {"cell": {"a": 5.798}, "sites": [["Mg", "1a", 0, 0, 0], ["Cd", "3c", 0, 0.5, 0.5], ["S", "4e", 0.2435, 0.2435, 0.2435]], "relaxed_in": "r²SCAN+rVV10", "starting_structure": "a calculated one from the Alexandria database"}, "ground_state": {"method": "r²SCAN+rVV10", "program": "our DFT code", "energy_above_hull_meV_per_atom": 17, "magnetic_order": "none"}, "notes_on_the_results": {"notes": ["VASP then ran HSE06 on four of the defect's structures and on the perfect cell, with the atoms held. Those are the states that were stable in r²SCAN or might become so, and the hybrid hasn't tested any other charge. The valence-band top is the perfect cell's highest level, moved by r²SCAN's step from its k-point to the true top, and the gap of 2.7 eV is HSE06's by our DFT code.", "As the Fermi level rises through the gap, the defect's charge goes from +2 to +1, then 0. (+2/+1) lies 2.04 eV above the valence-band top and 0.66 eV below the conduction-band bottom. (+1/0) lies 2.07 eV above the valence-band top and 0.63 eV below the conduction-band bottom. No negative state was found to be stable in the gap (though the crossing (0/−1) lies only 0.46 eV inside the conduction band).", "Counting from the valence-band top, the study from r²SCAN+rVV10's energies, in the same gap, has (+2/0) at 1.87 eV.", "At a charge of 0, it has 3 Cd at 2.68 to 2.81 Å and 1 Mg at 2.79 Å, where S had 1 Mg at 2.45 Å and 3 Cd at 2.53 Å, and lies 0.4 Å off the site, and 2 Cd atoms have moved 0.7 to 0.9 Å off their sites. At a charge of +1, with one unpaired electron and 60% of the atoms' spin on three Cd, it has 3 Cd at 2.76 to 2.95 Å and 1 Mg at 3.11 Å, where S had 1 Mg at 2.45 Å and 3 Cd at 2.53 Å. At a charge of +2, it has 3 Cd at 3.05 Å and 1 Mg at 3.11 Å, where S had 1 Mg at 2.45 Å and 3 Cd at 2.53 Å.", "The charge +1 is stable by only 0.01 eV, which is within this method's error, so it may not be stable at all. HSE06 often makes so wide a gap too narrow, by a few tenths of an eV or, in the widest, by over 2 eV, so levels may lie further from one edge or both than is given, and one just inside the true gap may be missed."]}, "run_times": {"this_property": ["Our DFT code, r²SCAN single point, 2 runs (8 atoms): 6 s (54 k-points) and 8 s (256 k-points) on 4 vCPUs (AMD EPYC).", "Our DFT code, r²SCAN single point with band energies, 3 runs (8 atoms): from 7 s (54 k-points, bands at 2 k-points) to 9 s (54 k-points, bands at 19 k-points) on 4 vCPUs (AMD EPYC), summing to 24 s.", "Our DFT code, HSE06 single point (8 atoms, 54 k-points): 14 s on 16 vCPUs (AMD EPYC).", "Our DFT code, r²SCAN DFPT Γ-point phonons, permittivity and Born charges with their ground state (8 atoms, 5×5×5 k-mesh, further k-points of its own for the field's response): 25 s on 16 vCPUs (AMD EPYC).", "pydefect, finite-size charge corrections, 30 runs: 2 to 3 s each on 4 vCPUs (AMD EPYC), summing to 64 s.", "Its runs, timed or not, include those on the perfect crystal, and the semilocal search for the defect's structures."]}}